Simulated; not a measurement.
{"formula": "Ta3W(PO4)6", "space_group": "R3", "property": "Bader charges", "method": {"name": "r²SCAN+U (U = 3 eV on W), with Bader's analysis of the density", "program": "our DFT code", "known_error": "In our tests on over 100 crystals, our DFT code's and VASP's mean charges of an element differed by 0.01 e in the median, and by about 0.3 e at most, in perchlorates, where our DFT code's match a calculation with all the electrons."}, "notes": ["Sites are numbered by element in the order of the structure's list, and are given only where an element's atoms differ by 0.05 e or more.", "A Bader charge is not an oxidation state: in a salt it's usually smaller, and in an alloy it also counts how the atoms share the space.", "Our own script averages the atoms' charges, and gives any maximum of the density on a bond between two like atoms of a non-metal or metalloid to those atoms.", "The values leave out spin–orbit coupling.", "The remaining notes are on the crystal's structure and ground state.", "The gap in r²SCAN+U may be too narrow, but a U on Mo or W can also open a gap in a crystal that is really a metal.", "The magnetic orders were compared without spin–orbit coupling, which is strong on W, and can change which is lowest.", "r²SCAN+U can choose the wrong magnetic order, or give one to a crystal that really has none."], "caution": "The crystal's structure or ground state is in some doubt; see the notes after the results.", "structure": {"cell": {"a": 8.679, "c": 22.36}, "sites": [["Ta", "3a", 0, 0, 0], ["Ta", "3a", 0, 0, 0.2151], ["Ta", "3a", 0, 0, 0.4986], ["W", "3a", 0, 0, 0.7143], ["P", "9b", 0.0048, 0.7208, 0.1067], ["P", "9b", 0.0508, 0.3823, 0.2747], ["O", "9b", -0.004, 0.1867, 0.2622], ["O", "9b", 0.0213, 0.1949, 0.5513], ["O", "9b", 0.0509, 0.847, 0.0526], ["O", "9b", 0.0583, 0.8369, 0.7679], ["O", "9b", 0.1715, 0.444, 0.3277], ["O", "9b", 0.1494, 0.6604, 0.8299], ["O", "9b", 0.1762, 0.4576, 0.6185], ["O", "9b", 0.1611, 0.685, 0.1147]], "relaxed_in": "r²SCAN+U (U = 3 eV on W)", "starting_structure": "a guess, made by putting other elements into a known structure and scaling its cell"}, "values": {"mean_charges_e": {"Ta": 3.18, "W": 2.25, "P": 3.92, "O": -1.47}, "charges_of_unlike_sites_e": {"O1": -1.45, "O2": -1.47, "O3": -1.46, "O4": -1.52, "O5": -1.52, "O6": -1.47, "O7": -1.44, "O8": -1.44}, "mean_basin_volumes_Å3": {"Ta": 8.9, "W": 13.4, "P": 2.8, "O": 16.4}}, "ground_state": {"method": "r²SCAN+U", "program": "our DFT code", "energy_above_hull_meV_per_atom": 0, "magnetic_order": "ferromagnetic", "kind_of_order_is_decided_in_this_method": false}, "notes_on_the_results": {"notes": ["The basins leave out 8% of the cell, where the density is under 0.001 electrons per bohr³.", "The remaining notes are on the crystal's structure and ground state.", "The magnetic order is undecided, since the lowest states are too close to rank with confidence. The spins lie 8.7 Å or more apart and hardly couple, so they would be paramagnetic at all but the lowest temperatures."]}, "run_times": {"this_property": ["Our DFT code, r²SCAN+U single point with Bader charges (34 atoms, 98 k-points, spin-polarised): 70 s on 16 vCPUs (AMD EPYC)."]}}